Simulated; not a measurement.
{"formula": "V4MoFe", "space_group": "P4/mmm", "property": "orbital make-up of the electronic states", "method": {"name": "r²SCAN, with Löwdin's projections of the states", "program": "our DFT code", "known_error": "In our tests on 61 crystals, our DFT code and VASP agreed within 0.05 eV on a centre and 1 point on a share nine times in ten, but another choice of orbitals often changes a share by 10 to 60% of itself, and typically moves a centre by 0.1 eV, or by 0.3 for an early metal's d and 0.7 for a metal's p."}, "notes": ["Our DFT code projects the states on free atoms' orbitals, made orthogonal by Löwdin's method, and our own script averages over energy, so counts and shares are approximate.", "A shell's centre is the mean energy of the middle 80% of its filled states, over all its element's atoms, and its marks are the means around their 10% and 90% points. Its count includes its share of the bonds, so a formally empty shell has one too.", "Energies are from the Fermi level, and states are counted down to −12 eV, or −17 for V 3d and Mo 4d. A shell may have gaps between its marks, so its centre is a mean and needn't be a level. Weight in a distant band can pull a mark far out, and the centre too.", "Densities of states are of both spins, and are converged to about 5%, except beside narrow peaks and in dips. Those at the Fermi level are averaged over about 0.1 eV, so beside a steep edge they take in its tail.", "The rest of the states lies in shells that aren't named, such as most elements' outer s, or in no orbital, as between the atoms. Most metals' empty p shells aren't projected on, so their neighbours' counts and shares take in part of that weight.", "The remaining notes are on the crystal's structure and ground state.", "r²SCAN can give a metal moments that are too large, or that the real one lacks, and can choose the wrong order."], "values": {"filled_shells": {"V 3d": {"electrons_per_atom": 3.9, "centre_eV": -1.6, "lower_mark_eV": -3.4, "upper_mark_eV": -0.4}, "Mo 4d": {"electrons_per_atom": 5.4, "centre_eV": -2.22, "lower_mark_eV": -3.8, "upper_mark_eV": -0.6}, "Fe 3d": {"electrons_per_atom": 6.8, "centre_eV": -2.6, "lower_mark_eV": -3.9, "upper_mark_eV": -0.9}}, "states_at_the_fermi_level_per_eV_per_atom": 0.61, "mean_states_per_eV_per_atom_in_ranges_from_the_fermi_level": {"−1.5 to 0 eV": 1.45, "−0.3 to 0 eV": 0.92, "0 to 0.3 eV": 0.53, "0 to 1.5 eV": 0.83}, "shares_at_the_fermi_level_percent": {"V 3d": 66, "Mo 4d": 11, "Fe 3d": 6, "the rest": 17}, "states_at_the_fermi_level_per_eV_per_atom_of_its_element": {"V 3d": 0.61, "Mo 4d": 0.39, "Fe 3d": 0.2}}, "structure": {"cell": {"a": 2.993, "c": 8.944}, "sites": [["V", "2g", 0, 0, 0.3401], ["V", "2h", 0.5, 0.5, 0.1717], ["Mo", "1a", 0, 0, 0], ["Fe", "1d", 0.5, 0.5, 0.5]], "relaxed_in": "r²SCAN", "starting_structure": "a calculated one from the Alexandria database"}, "ground_state": {"method": "r²SCAN", "program": "our DFT code", "energy_above_hull_meV_per_atom": 0, "magnetic_order": "antiferromagnetic"}, "notes_on_the_results": {"notes": ["Within 1.5 eV of the Fermi level the density of states, per eV and atom and averaged over about 0.1 eV, is highest (1.88) at −1.00 eV. It stays above half of that from −2.12 to −0.18 eV, which reaches beyond those 1.5 eV. Within 1.5 eV of the Fermi level it is lowest (0.49) at +0.45 eV."]}, "run_times": {"this_property": ["Our DFT code, r²SCAN single point with density of states (12 atoms, 432 k-points, 1,936-point k-mesh for the density of states, spin-polarised): 81 s on 16 vCPUs (AMD EPYC)."]}}